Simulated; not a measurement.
{"property": "capture of carriers at a defect's level", "host": "silicon", "formula": "Si", "space_group": "Fd-3m", "defect": "an interstitial Sc", "symbol": "Sc_i", "level": "(+2/+1)", "series": ["Capture at the levels of Sc_i in silicon", "Capture at the (+2/+1) level of Sc_i in silicon, alone and with a neighbouring defect", "Capture at the (+2/+1) level of interstitials in silicon", "Capture at the (+2/+1) level of interstitial Sc, in several hosts"], "method": "Every value is calculated by DFT, and not measured, in our plane-wave PAW DFT code. Each is under its method's name: the screened hybrid HSE06; DD-r²SCAN, which is r²SCAN with a share of 1/ε∞ = 0.089 of unscreened exact exchange; the middle-range hybrid HISS; or plain r²SCAN, whose gap is too narrow. The cell has 216 sites, on r²SCAN's lattice, with a shifted 2×2×2 k-mesh and smooth cutoffs centred on 300 eV (HSE06 and HISS) and 330 eV (DD-r²SCAN and r²SCAN). Each charge's start came from a search of many sites, shapes and spins in r²SCAN and HSE06. HSE06 relaxed those starts. To find two states that a downhill path joins, one charge's structure is then given the other charge and relaxed. Each method relaxed both states at those spins, and followed each along the line through the minima, with closed shells kept unpolarised. Lower electronic states were searched for at both minima's structures, and not at the other points. The points take a looser SCF tolerance than the default, which moved a test's energy by under 0.2 meV. Where the carrier leaves its orbital on the defect, the difference of the two curves is extended as a straight line. Levels have Kumagai and Oba's correction (Phys. Rev. B 89, 195205), and count from that method's own band edges. Cross-sections follow Alkauskas, Yan and Van de Walle (Phys. Rev. B 90, 075202), on each method's anharmonic curves. All take HSE06's electron–phonon coupling with the bands within 26 meV of the edge, uncorrected for the cell's charge, and a point charge's Sommerfeld factor at HSE06's harmonic mean mass. That analysis is by our own code. There is no spin–orbit coupling, dispersion term, vibrational entropy or narrowing of the gap by vibrations.", "lab_check": {"result": "This kind missed most of the marks that were set before it was compared with measurements. Only its levels passed. The figures are HSE06's, mostly for Si, Ge and GaN, and no gate oxide or silicon nitride was checked.", "levels": "Passed in HSE06 and DD-r²SCAN, and missed in the other two. 55 of 57 were found, and missed by 0.13 eV on average (10% of the gap), and by up to 0.67. DD-r²SCAN's missed by 0.13, HISS's by 0.18 and r²SCAN's by 0.28. Differences within a host missed by 0.14 eV, which is 90% of their mean size, though those over 0.2 eV had the right sign in 93% of pairs. The only three in oxides (Ga₂O₃ and ZnO) were all about 0.4 eV too shallow (34 to 71% of their depth). HSE06's gaps of GaN and AlN are 8% too narrow, and the other hybrids' 5 to 16% too wide. Oxides' gaps may be further off.", "relaxation_energies": "Missed. 20 were too large by 0.17 eV on average (53% of the measured mean), as an offset and not a factor, and the other hybrids' were larger still. In GaN about 0.07 eV of that comes from how the measured ones are defined. Changes within a host were good to 28%, and those over 0.1 eV had the right sign in 96% of pairs. Ten phonon energies were 37% too low, largely as they leave out the ions beyond the cell.", "light": "Missed. All 16 energies were too low, by 0.45 eV on average (17%; DD-r²SCAN's missed by 12% and HISS's by 11%) and by up to 1.3 in ZnO, though changes over 0.2 eV within a host all had the right sign. Ten widths in GaN were within 11% on average, but their order was unreliable.", "cross_sections": "Missed badly. 30 of 44 got a value. The 16 that release under three times their relaxation energy were off by a median factor of 10, and by up to 10⁵. The other 14 were off by a median factor of about 6,000, and by up to 10¹⁰ or more, nearly all too low, as were all 7 at attractive centres.", "barriers": "Missed. The cross-sections' own had a value for only 11, which missed by 0.02 eV on average, or as much as their size. Of the 16 classical barriers on the curves, 8 were under 0.1 eV, and the rest were 0.12 to 2.3 eV. So a high barrier or a small cross-section here doesn't show that the real capture is slow."}, "known_error": "A random sample, of 69 levels of 25 defects, was repeated in HSE06 in a cell about twice as large, at one k-point. In gaps over 2 eV the levels moved by 0.3% of the gap on average, the relaxation energies by 1.5% of their mean and the barriers by 5% of theirs. In narrower gaps those were 1.3%, 7% and 27%, the last mostly in a few cases. Cross-sections typically moved under twofold, but at worst by over 10⁵ (in Ge). By the later, fuller set of those repeats, about one in nine distances between the minima, and one in seven Huang–Rhys factors, moved by 10% or more. Searching 26 crossings in all coordinates changed their barriers by about 20% of their mean, and lowered 5 by over 0.1 eV. In a small cell, VASP's HSE06 repeated 172 sums of the two relaxation energies to 0.3% of their mean in the wider gaps, and to 0.5% in the narrower. In one more it ended in another electronic state, and was 55% higher. A barrier that rests on an extended curve is rough. Searching 47 defects again, with three times the random moves, found a state that was over 0.1 eV lower at 5 of their 154 stable charges (3%), all in oxides.", "definitions": "Q is the mass-weighted distance along the straight line from the higher charge's minimum (x = 0) to the lower's (x = 1). A charge's relaxation energy is its energy at the other's structure above its own minimum. Its phonon energy is from the cell's curvature along Q about that minimum, and its Huang–Rhys factor counts the phonons in its relaxation. A barrier on the curves is the least classical energy at which the two states meet, with the carrier at its band's edge. Tunnelling or a crossing off the line can make a real activation energy far lower, and a repulsive centre's field adds to it. Marcus's is (released − λ)²/4λ, for the mean relaxation energy λ, where the two are within twofold. A capture is inverted if it releases more than the final charge's relaxation energy. Light's energies are vertical ones, between the level and that band's edge. They're given where they lie in the gap and both charges keep the carrier on the defect, and don't show that it glows. A width is at half height, for a Gaussian. It takes one vibration along the line for all those in the cell, and so is narrower than they would give wherever soft and stiff ones both take part. A cross-section is for direct capture by many phonons alone, into one final structure, and is the coefficient over √(3kT/m), with the density-of-states mass. It leaves out capture through excited or hydrogen-like states, other vibrations, Auger capture and light, so a real one can be far larger. The carrier is taken to be in its band, though many oxides trap holes by themselves. A host's atom between the sites, with an empty site beside it, has sometimes just swung aside by about 1 Å, with its bonds whole. A small v is a vacancy.", "notes_with_values_in_HSE06_unless_they_name_another_method": ["Some of these results are doubtful; see the notes after them."], "band_gap_eV": {"HSE06": 1.14, "DD-r²SCAN": 1.15, "HISS": 1.42, "r²SCAN": 0.77}, "level_above_valence_band_eV": {"HSE06": 0.55, "DD-r²SCAN": 0.49, "HISS": 0.78, "r²SCAN": 0.26}, "distance_between_the_minima_u½Å": {"HSE06": 0.86, "DD-r²SCAN": 0.86, "HISS": 0.87, "r²SCAN": 0.81}, "longest_move_of_an_atom_Å": {"HSE06": 0.06, "DD-r²SCAN": 0.06, "HISS": 0.06, "r²SCAN": 0.06}, "states": [{"charge": 2, "net_spin_μB": 1, "structure_in_HSE06": "One Sc lies between the sites, with 10 Si at 2.49 to 2.82 Å.", "relaxation_energy_eV": {"HSE06": 0.06, "DD-r²SCAN": 0.06, "HISS": 0.07, "r²SCAN": 0.05}, "phonon_energy_meV": {"HSE06": 27, "DD-r²SCAN": 27, "HISS": 28, "r²SCAN": 26}, "Huang_Rhys_factor": {"HSE06": 2.3, "DD-r²SCAN": 2.3, "HISS": 2.4, "r²SCAN": 2.0}}, {"charge": 1, "net_spin_μB": 2, "structure_in_HSE06": "One Sc lies between the sites, with 10 Si at 2.50 to 2.82 Å.", "relaxation_energy_eV": {"HSE06": 0.06, "DD-r²SCAN": 0.06, "HISS": 0.07, "r²SCAN": 0.05}, "phonon_energy_meV": {"HSE06": 26, "DD-r²SCAN": 26, "HISS": 28, "r²SCAN": 26}, "Huang_Rhys_factor": {"HSE06": 2.2, "DD-r²SCAN": 2.2, "HISS": 2.4, "r²SCAN": 1.9}}], "electron_capture": {"reaction": "Sc_i(+2) + e⁻ → Sc_i(+1)", "centre": "attractive", "energy_released_eV": {"HSE06": 0.59, "DD-r²SCAN": 0.66, "HISS": 0.64, "r²SCAN": 0.51}, "barrier_rests_on_an_extended_curve_in": "HSE06, DD-r²SCAN, HISS and r²SCAN", "barrier_on_the_curves_eV": {"HSE06": 1.38, "DD-r²SCAN": 1.76, "HISS": 1.41, "r²SCAN": 1.27}, "Marcus's_barrier_eV": {"HSE06": 1.16, "DD-r²SCAN": 1.48, "HISS": 1.23, "r²SCAN": 1.03}, "emitted_light_eV": {"HSE06": 0.53, "DD-r²SCAN": 0.6, "HISS": 0.57, "r²SCAN": 0.46}, "its_width_at_0_K_eV": {"HSE06": 0.09, "DD-r²SCAN": 0.09, "HISS": 0.1, "r²SCAN": 0.08}, "absorbed_light_that_frees_the_carrier_eV": {"HSE06": 0.65, "DD-r²SCAN": 0.72, "HISS": 0.7, "r²SCAN": 0.56}, "doubts_on_the_cross_section": "In HSE06 the capture releases over three times its relaxation energy, where one vibration gives far too little, and other routes usually take over. An attractive centre often captures much faster through its hydrogen-like states.", "direct_multiphonon_cross_section_at_300_K_cm²": {"HSE06": 8.5e-23, "DD-r²SCAN": "under 1e-24", "HISS": 3.6e-23, "r²SCAN": 1e-21}, "in_HSE06": {"coupling_eV_per_u½Å": 0.044, "coupling_taken_at": "Sc_i(+1)", "Sommerfeld_factor_at_300_K": 15.0, "coefficient_at_300_K_cm³_per_s": 1.8e-15, "cross_section_cm²": {"150 K": 1.7e-24, "450 K": 2.4e-21}, "its_activation_energy_near_300_K_eV": 0.19}}, "hole_capture": {"reaction": "Sc_i(+1) + h⁺ → Sc_i(+2)", "centre": "repulsive", "energy_released_eV": {"HSE06": 0.55, "DD-r²SCAN": 0.49, "HISS": 0.78, "r²SCAN": 0.26}, "barrier_rests_on_an_extended_curve_in": "HSE06, DD-r²SCAN, HISS and r²SCAN", "barrier_on_the_curves_eV": {"HSE06": 1.2, "DD-r²SCAN": 0.88, "HISS": 2.35, "r²SCAN": 0.23}, "Marcus's_barrier_eV": {"HSE06": 1.01, "DD-r²SCAN": 0.76, "HISS": 1.92, "r²SCAN": 0.22}, "emitted_light_eV": {"HSE06": 0.49, "DD-r²SCAN": 0.43, "HISS": 0.71, "r²SCAN": 0.21}, "its_width_at_0_K_eV": {"HSE06": 0.09, "DD-r²SCAN": 0.1, "HISS": 0.1, "r²SCAN": 0.09}, "absorbed_light_that_frees_the_carrier_eV": {"HSE06": 0.61, "DD-r²SCAN": 0.55, "HISS": 0.85, "r²SCAN": 0.31}, "doubts_on_the_cross_section": "In HSE06 the capture releases over three times its relaxation energy, where one vibration gives far too little, and other routes usually take over. The coupling is that of one of several orbitals of nearly the same energy, so the carrier's own may differ.", "direct_multiphonon_cross_section_at_300_K_cm²": {"HSE06": "under 1e-24", "DD-r²SCAN": 3.1e-23, "HISS": "under 1e-24", "r²SCAN": 8.2e-19}}, "agreement_between_methods": {"the_level_lies": {"in the gap's lower half": "HSE06, DD-r²SCAN and r²SCAN", "in the gap's upper half": "HISS"}, "the_lower_barrier_on_the_curves_is": {"the hole's": "HSE06, DD-r²SCAN and r²SCAN", "the electron's": "HISS"}, "the_electron's_capture_is": {"inverted": "HSE06, DD-r²SCAN, HISS and r²SCAN"}, "the_hole's_capture_is": {"inverted": "HSE06, DD-r²SCAN, HISS and r²SCAN"}, "range_of_λ_among_the_hybrids_as_percent_of_its_mean": 11}, "atoms_in_HSE06": {"orbital_that_takes_the_carrier": "By Löwdin's projections at x = 0.5 and one k-point, which can make like atoms differ, it has 34% on Sc1 (mostly d) and 11% on Si5 (mostly p), and 7% on the half of the atoms that is furthest from the defect.", "bonds_and_near_distances_that_change_most_Å_from_+2_to_+1": ["Si10–Sc1 2.824 → 2.764", "Si5–Sc1 2.773 → 2.819", "Si7–Si3 2.466 → 2.428", "Si6–Si3 2.465 → 2.428", "Si4–Sc1 2.538 → 2.501", "Si2–Sc1 2.537 → 2.501"], "columns": "atom | place at x = 0, in Å from the defect's middle | move to x = 1, in Å | moments at x = 0 and 1, in μB", "nearest_atoms": ["Sc1 | 0.00 0.00 0.00 | 0.00 0.00 0.00 | 0.35 0.57", "Si1 | -1.44 -1.44 -1.44 | -0.02 0.02 -0.02 | 0.03 0.06", "Si2 | 1.45 1.45 -1.49 | -0.03 0.01 0.04 | 0.03 0.06", "Si3 | 1.45 -1.49 1.45 | 0.03 0.02 0.03 | 0.03 0.07", "Si4 | -1.49 1.45 1.45 | 0.04 0.01 -0.03 | 0.03 0.06", "Si5 | 0.01 2.77 0.01 | -0.01 0.05 -0.01 | 0.03 0.10", "Si6 | 2.77 0.01 0.01 | -0.01 -0.03 0.01 | 0.03 0.07", "Si7 | 0.01 0.01 2.77 | 0.01 -0.03 -0.01 | 0.03 0.07", "Si8 | -2.82 0.02 0.02 | 0.01 -0.02 -0.01 | 0.06 0.10", "Si9 | 0.02 0.02 -2.82 | -0.01 -0.02 0.01 | 0.06 0.10", "Si10 | 0.02 -2.82 0.02 | 0.00 0.06 0.01 | 0.06 0.07"]}, "curves_in_HSE06": {"columns": "x | Q in u½Å | the cell's energy in eV above its own minimum, of Sc_i(+2) | of Sc_i(+1). Brackets mark a point that the curve leaves out, as one charge's electrons are changing their state there or before it, and a dash one that wasn't obtained.", "points": ["-6.28 | -5.42 | 2.586 | –", "-4.57 | -3.95 | 1.391 | –", "-3.00 | -2.59 | 0.603 | –", "-1.51 | -1.30 | 0.149 | (0.206)", "0.00 | 0.00 | 0.000 | 0.059", "0.25 | 0.22 | 0.004 | 0.033", "0.50 | 0.43 | 0.015 | 0.015", "0.75 | 0.65 | 0.034 | 0.004", "1.00 | 0.86 | 0.061 | 0.000", "2.52 | 2.18 | (0.245) | 0.156", "3.94 | 3.41 | – | 0.621", "5.33 | 4.61 | – | 1.410", "6.79 | 5.86 | – | 2.608"]}, "host_crystal": {"primitive_cell_Å": ["0.0000 2.7221 -2.7221", "-2.7221 -2.7221 0.0000", "0.0000 2.7221 2.7221"], "supercell_matrix": [[-3, -6, -3], [-3, 0, 3], [-3, 0, -3]], "nearest_image_Å": 16.3, "means_over_directions_in_HSE06": {"optical_permittivity": 11.22, "static_permittivity": 11.2}, "masses_of_one_band_and_valley_in_HSE06": {"electron": {"density_of_states": 0.32, "harmonic_mean": 0.26}, "hole": {"density_of_states": 0.57, "harmonic_mean": 0.22}}}, "notes_on_the_results": {"notes_with_values_in_HSE06_unless_they_name_another_method": ["Sc_i(+1) has parallel spins that are shared among several atoms, which a hybrid's single determinant may favour too much."]}, "run_times": ["HSE06 relaxation and search for lower electronic states in our DFT code, 3 runs (217 atoms): 36 to 46 s each on one H200.", "HSE06 in our DFT code: both charges' relaxations, the points of both curves, and the searches for lower electronic states (217 atoms): 396 s on one H200.", "HSE06 relaxation of the perfect supercell, and band edges in the primitive cell, in our DFT code (216 atoms): 23 s on one H200.", "HSE06 electron–phonon couplings with the band edges in our DFT code (217 atoms): 327 s on one H200.", "DD-r²SCAN in our DFT code: both charges' relaxations, the points of both curves, and the searches for lower electronic states (217 atoms): 481 s on one H200.", "DD-r²SCAN relaxation of the perfect supercell, and band edges in the primitive cell, in our DFT code (216 atoms): 18 s on one H200.", "HISS in our DFT code: both charges' relaxations, the points of both curves, and the searches for lower electronic states (217 atoms): 370 s on one H200.", "HISS relaxation of the perfect supercell, and band edges in the primitive cell, in our DFT code (216 atoms): 29 s on one H100.", "r²SCAN in our DFT code: both charges' relaxations, the points of both curves, and the searches for lower electronic states (217 atoms): 1,922 s on 32 vCPUs (AMD EPYC).", "r²SCAN relaxation of the perfect supercell, and band edges in the primitive cell, in our DFT code (216 atoms): 31 s on 32 vCPUs (AMD EPYC)."]}